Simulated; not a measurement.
{"formula": "Ba5Sb4", "space_group": "Cmce", "property": "point defect", "of": {"defect": "interstitial H"}, "method": {"name": "HSE06 supercell at one k-point, with the atoms held where r²SCAN+rVV10 left them after a search in PBEsol, and corrected for its size", "program": "VASP 6.6.1, with our DFT code for the band gap and the permittivities, and pydefect 0.10.1 for the correction"}, "notes": ["Charges from +1 to −1 were calculated, in a supercell of 54 atoms whose images lie 12.8 Å apart. There, at one mean-value k-point, away from Γ, VASP relaxed 14 defect structures with PBEsol, and then, with r²SCAN+rVV10, the best at each charge that the defect held. A relaxation stops, often at its first step in the second functional, once it is predicted to gain under 4 meV more in the first or 8 meV in the second, and that gain is counted. One that runs out of steps may have up to 50 meV left. The size correction (after Kumagai and Oba) uses a static permittivity of 18 to 20 by axis.", "Only its likeliest places were calculated, so a lower one may have been missed."], "caution": "Some of these results are doubtful; see the notes after them.", "values": {"stable_charges": null, "transition_levels": null}, "structure": {"cell": {"a": 17.788, "b": 9.055, "c": 9.102}, "sites": [["Ba", "4a", 0, 0, 0], ["Ba", "16g", 0.1462, 0.1697, 0.3342], ["Sb", "8d", 0.1987, 0, 0], ["Sb", "8f", 0, 0.1129, 0.6127]], "relaxed_in": "r²SCAN+rVV10", "starting_structure": "a measured one from the Crystallography Open Database"}, "ground_state": {"method": "r²SCAN+rVV10", "program": "our DFT code", "energy_above_hull_meV_per_atom": 0, "magnetic_order": "none"}, "notes_on_the_results": {"notes": ["VASP then ran HSE06 on five of the defect's structures and on the perfect cell, with the atoms held. Those are the states that were stable in r²SCAN or might become so, and the hybrid hasn't tested any other charge. The valence-band top is the perfect cell's highest level, moved by r²SCAN's step from its k-point to the true top, and the gap of 0.7 eV is HSE06's by our DFT code. These values leave out spin–orbit coupling, which narrows the ground state's gap by 0.02 eV.", "Its levels in HSE06 aren't settled, since not every run finished soundly.", "Counting from the valence-band top, the study from r²SCAN+rVV10's energies, in the same gap, has (+1/0) at 0.35 eV; (0/−1) at 0.61 eV.", "These further numbers aren't settled. By HSE06's own states, at +1, 0 and −1, (+1/0) lies 0.28 eV below the conduction-band bottom, and (0/−1) lies 0.01 eV below the conduction-band bottom.", "The remaining notes are on the crystal's structure and ground state.", "In r²SCAN+rVV10, a gap as narrow as this crystal's is often half the real one, or less."], "on_the_method": {"known_error": "This sort of defect wasn't checked systematically, but donors' levels deeper than 0.1 eV were 0.3 eV from measured ones on average, and anion vacancies' 0.5 eV."}}, "run_times": {"this_property": ["Our DFT code, r²SCAN single point, 2 runs (18 atoms): 23 s (3×3×3 k-mesh) and 34 s (72 k-points) on 4 vCPUs (Intel Xeon).", "Our DFT code, r²SCAN single point with band energies, 2 runs (18 atoms, 36 k-points): 17 s (bands at 52 k-points) and 17 s (bands at 46 k-points) on 16 vCPUs (AMD EPYC).", "Our DFT code, r²SCAN single point with band energies, 2 runs (18 atoms, 36 k-points): 26 s (bands at 7 k-points) and 2.1 min (bands at 33 k-points) on 4 vCPUs (Intel Xeon).", "Our DFT code, HSE06 single point with band energies (18 atoms, 3×3×3 k-mesh, bands at 5 k-points): 6.2 min on 32 vCPUs (AMD EPYC).", "Our DFT code, r²SCAN single point with band energies (18 atoms, 36 k-points, bands at 4 k-points): 33 s on 4 vCPUs (AMD EPYC).", "Our DFT code, r²SCAN DFPT Γ-point phonons, permittivity and Born charges with their ground state (18 atoms, 36 k-points, further k-points of its own for the field's response): 2.6 min on 16 vCPUs (AMD EPYC).", "pydefect, finite-size charge corrections, 25 runs: 2 to 3 s each on 4 vCPUs (AMD EPYC), summing to 54 s.", "Its runs, timed or not, include those on the perfect crystal, and the semilocal search for the defect's structures."]}}